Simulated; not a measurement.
{"formula": "TlCa2AcTe4", "space_group": "P2/m", "property": "orbital make-up of the electronic states", "method": {"name": "r²SCAN+rVV10, with Löwdin's projections of the states", "program": "our DFT code", "known_error": "In our tests on 61 crystals, our DFT code and VASP agreed within 0.05 eV on a centre and 1 point on a share nine times in ten, but another choice of orbitals often changes a share by 10 to 60% of itself, and typically moves a centre by 0.1 eV, or by 0.3 for an early metal's d and 0.7 for a metal's p."}, "notes": ["Our DFT code projects the states on free atoms' orbitals, made orthogonal by Löwdin's method, and our own script averages over energy, so counts and shares are approximate.", "A shell's centre is the mean energy of the middle 80% of its filled states, over all its element's atoms, and its marks are the means around their 10% and 90% points. Its count includes its share of the bonds, so a formally empty shell has one too.", "The shares of the highest filled and the lowest empty state are means over any states that are degenerate with them. Those within 0.3 eV can differ, since a flatter band nearby can outweigh that state.", "The rest of the states lies in shells that aren't named, such as most elements' outer s, or in no orbital, as between the atoms. Most metals' empty p shells aren't projected on, so their neighbours' counts and shares take in part of that weight.", "The empty d shell of Ca is projected on for the shares, and not for the counts.", "The d shells of Ca and Ac are wide enough to take in part of the neighbours' states, so their weight in the filled states can be too high.", "The f shell of Ac is empty in the free atom, so its count is mixed in from other states, and its weight in the filled states depends much on the projection.", "These states are calculated without spin–orbit coupling, which would split Te 5p and Tl 6p.", "The remaining notes are on the crystal's structure and ground state.", "Without spin–orbit coupling, a narrow gap in r²SCAN+rVV10 of a compound of Sb, Te, Hg or Tl can be too wide as well as too narrow."], "values": {"filled_shells": {"Tl 6s": {"electrons_per_atom": 1.9, "centre_eV": -4.34, "lower_mark_eV": -5.9, "upper_mark_eV": -0.5}, "Tl 6p": {"electrons_per_atom": 1.2, "centre_eV": null, "lower_mark_eV": null, "upper_mark_eV": -1.5}, "Ac 6d": {"electrons_per_atom": 1.8, "centre_eV": null, "lower_mark_eV": null, "upper_mark_eV": -1.4}, "Ac 5f": {"electrons_per_atom": 0.4, "centre_eV": -3.1, "lower_mark_eV": -10.4, "upper_mark_eV": -1.1}, "Te 5s": {"electrons_per_atom": 1.7, "centre_eV": -10.58, "lower_mark_eV": -11.2, "upper_mark_eV": -9.7}, "Te 5p": {"electrons_per_atom": 4.9, "centre_eV": -2.12, "lower_mark_eV": -3.5, "upper_mark_eV": -1.0}}, "shares_within_0.3_eV_of_the_valence_band_top_percent": {"Te 5p": 62, "Tl 6s": 22, "Ca 3d": 7, "Ac 6d": 4, "Tl 6p": 1, "Ac 5f": 1, "Te 5s": 1, "the rest": 2}, "shares_within_0.3_eV_of_the_conduction_band_bottom_percent": {"Ac 6d": 64, "Ca 3d": 26, "Te 5p": 4, "Ac 5f": 1, "the rest": 5}, "shares_of_the_highest_filled_state_percent": {"Te 5p": 67, "Tl 6s": 23, "Ca 3d": 6, "Ac 5f": 1, "the rest": 3}, "shares_of_the_lowest_empty_state_percent": {"Ac 6d": 63, "Ca 3d": 29, "Te 5p": 3, "the rest": 5}}, "structure": {"cell": {"a": 8.031, "b": 4.644, "c": 8.013, "beta": 108.76}, "sites": [["Tl", "1a", 0, 0, 0], ["Ca", "1e", 0.5, 0.5, 0], ["Ca", "1g", 0.5, 0, 0.5], ["Ac", "1f", 0, 0.5, 0.5], ["Te", "2m", 0.2642, 0, 0.7508], ["Te", "2n", 0.2702, 0.5, 0.2633]], "relaxed_in": "r²SCAN+rVV10", "starting_structure": "a calculated one from the Alexandria database"}, "ground_state": {"method": "r²SCAN+rVV10", "program": "our DFT code", "energy_above_hull_meV_per_atom": 50, "magnetic_order": "none"}, "notes_on_the_results": {"notes": ["Part of Tl 6p lies far down, among the s bands, which pull its lower mark down to −10.6 eV, and can pull its centre too, which comes out at −3.88 eV, so neither is given as a value.", "Part of Ac 6d lies far down, among the s bands, which pull its lower mark down to −10.7 eV, and can pull its centre too, which comes out at −3.51 eV, so neither is given as a value.", "Energies are from the valence-band top, and states are counted down to −12 eV, or −17 for Tl 6s, Tl 6p, Ac 6d, Te 5s and Te 5p. A shell may have gaps between its marks, so its centre is a mean and needn't be a level. Weight in a distant band can pull a mark far out, and the centre too."]}, "run_times": {"this_property": ["Our DFT code, r²SCAN+rVV10 single point with density of states, 2 runs (8 atoms, 112 k-points, 768-point k-mesh for the density of states): 44 to 72 s each on 16 vCPUs (Intel Xeon).", "Of these, the runs added for the analysis of the shells (methods run: r²SCAN+rVV10) used 19 vCPU-minutes.", "Of these, the runs added for the analysis of the band edges (methods run: r²SCAN+rVV10) used 12 vCPU-minutes.", "A calculation may also rest on runs that weren't added for it."]}}